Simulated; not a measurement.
{"film": "amorphous Ga–Zn oxide (Ga:Zn = 1:1)", "defect": "two H in an oxygen vacancy", "method": "Plane-wave PAW DFT in VASP 6.6.1, with the potentials In_d, Ga_d_GW, Zn, O and H, at 450 eV, in a periodic amorphous cell of about 72 metal atoms, made self-consistent at the one k-point (¼, ¼, ¼). Each run begins with a rough one in PBEsol, which in a charged cell gives a BRMIX warning, as it starts from neutral atoms. Every run is a single point at a structure that r²SCAN relaxed in our DFT code, in a cell that a learned potential had quenched. A defect's structure is a minimum from a search about one site. It needn't be the lowest there, nor its charge the stable one. The cell has one defect for about 100 O, and a uniform background cancels any charge. Its O are matched to the perfect film's by the least movement, which also names any vacant site, and a distance from the defect is from the nearest of that site and its H. r²SCAN and LAK are meta-GGAs, and HSE06 is a screened hybrid. A shift is a core electron's binding energy, as XPS sees it, less its element's mean in the perfect cell. An initial-state shift has no hole, and is that of the depth of r²SCAN's 1s level, for the metals too. A shift with the hole comes from the cost in total energy of taking an electron from one atom's O 1s, In 3d, Ga 2p or Zn 2p shell and out of the cell, while the valence electrons relax, without spin, and the atoms and the other core electrons are held. That cost less the 1s level's depth is set against its mean over eight O, or two atoms of that metal, drawn at random from the perfect cell, and the difference is added to the initial-state shift. A defect's cell is aligned with the perfect one on the levels of the half of the atoms that lie furthest from the defect. The atoms described are any hydroxyl's O, the nearest metal to any H on metal and, where electrons are trapped, the nearby metal or pair of metals whose spheres gain most s electrons in r²SCAN. Beside an H, those must also match the metals that hold the electrons in our DFT code. If that leaves no O or no metal, the most changed one is added, which is that within 4 Å whose 1s level the defect moves most, up or down. In, Ga and Zn count as bonded to O within 2.65, 2.35 and 2.5 Å, and to H within 2.45, 2.2 and 2.25, and H to O within 1.3.", "film's_making": "The film is modelled by 8 cubic, periodic and stoichiometric cells of 162 atoms, with no surface and no hydrogen of their own. A learned potential cooled each from a melt, at 10 K/ps from 1,900 to 700 K, at no pressure. r²SCAN relaxed the cells to zero pressure, though a cube keeps a shear stress of about 1 GPa, and aged them: it put a vacancy (neutral, and +2) or a proton at each O, or a hydride beside each metal atom, relaxed, undid that and relaxed again, and kept any form that was over 0.04 eV lower with no O–O or metal–metal bond. A wider search can still find lower ones. A sputtered or ALD film isn't made so, and its structure may differ.", "known_errors": "An initial-state shift can have the wrong sign beside a defect: in our first 450 or so defects, r²SCAN's hole added 0.4 to 1.0 eV at a hydroxyl, and took 0.3 to 1.0 eV from a metal with trapped electrons, 0.2 ± 0.1 from a hydride's metal and 0.1 ± 0.2 from an O beside a vacancy. Beside a charged defect that was alone, with no free carriers, the shifts would be roughly 0.2 eV higher for each positive charge and lower for each negative one, which can be 100% of them, and that isn't added. The few drawn atoms leave the zero of the shifts with a hole unsure by about 0.04 eV, or 8% of a shift of 0.5 eV. In five defects' cells, a cutoff of 600 eV or four k-points moved r²SCAN's shifts by at most 0.01 eV, or 2% of their mean size. Between gases, such shifts were within about 5% of those of PySCF with all electrons, though each metal had only two or three gases. No larger cell was tried, and no second code has repeated a film.", "lab_check": "Against hydroxyls' measured O 1s shifts in eight crystalline hydroxides and oxyhydroxides, r²SCAN's were 14% (0.16 eV) off on average, mostly too small, which passes our bar of 25%. LAK's and HSE06's were 12% off. In amorphous InGaZnO₄, ZnGa₂O₄ and ZnAl₂O₄, seven separations of O 1s from a metal's line, less the same in that metal's own oxide, were 92% (0.23 eV) off in r²SCAN, which misses that bar, though the sources themselves scatter by 0.1 to 0.3 eV. The shifts of metal–metal bonds in GaSe and InSe had the right sign and were 33% too small, but are too few for a test. No shift at a vacancy or a hydride was checked.", "series": "XPS shifts: pairs of H in oxygen vacancies in amorphous Ga–Zn oxide (Ga:Zn = 1:1)", "cell": {"name": "cell 8, site 152", "atoms_with_no_defect": "Ga36 Zn36 O90", "side_Å": 12.65, "film's_density_g/cm³": 5.17}, "charge": "0", "hydrogen_is": "two H on metals", "metals_about_the_vacant_site_in_the_perfect_film": "Ga2Zn", "atoms_within_4_Å_of_the_defect_or_described_below,_by_their_numbers_in_this_cell,_xyz_in_Å": "the vacant site: 0.44 -0.19 -1.54; H 161: 0.00 0.00 0.00; H 162: 0.32 -0.29 -2.03; Ga 19: 1.12 -0.67 -3.32; Zn 66: 1.46 0.39 0.56; Ga 28: -1.04 0.63 -1.19; O 115: -1.26 2.14 -0.14; O 103: -1.37 1.37 -2.87; O 119: -2.39 -0.52 -0.82; O 148: 2.88 0.57 -0.70; O 77: 1.49 -0.91 2.08; O 125: 2.06 -2.16 -2.96; O 94: -0.16 -1.04 -4.60; O 82: 2.21 0.79 -3.79; Zn 63: -1.73 -0.08 -4.01; O 99: 1.32 2.35 1.16; Zn 52: 2.62 1.78 -2.18; O 124: -0.39 -3.20 -2.39; O 139: -1.80 0.04 2.55; Ga 12: 0.29 3.12 -0.13; O 126: 1.02 3.00 -1.86; Zn 59: -0.35 -1.22 3.04; Ga 17: 1.33 -3.51 -1.79; O 80: 2.07 -2.89 -0.18; Ga 35: 1.53 -2.73 1.54; Zn 68: -0.35 2.80 -3.63; O 123: -0.22 -3.00 2.15; O 158: -2.71 -1.82 -3.53; Zn 56: -1.21 -3.01 -4.10; Ga 31: -3.05 -1.98 -1.74; Ga 30: -1.31 1.69 3.24", "atoms": [{"line": "O 1s of atom 99", "is": "the most changed O within 4 Å", "neighbours_(and_how_many_O_each_metal_has)": "Ga at 1.82 Å (4 O), Ga at 1.83 Å (4 O), Zn at 2.05 Å (3 O)", "from_the_defect_Å": 2.93, "in_the_perfect_film": "Ga at 1.77 Å (4 O), Ga at 1.78 Å (4 O)", "moved_from_there_Å": 0.56, "initial-state_shift_in_r²SCAN_eV": 0.17, "of_which_the_change_from_the_perfect_film_eV": 1.0, "shift_with_the_hole_eV": {"r²SCAN": 0.35, "LAK": 0.37, "HSE06": 0.36}}, {"line": "Zn 2p of atom 66", "is": "the nearest metal to an H on metal", "neighbours": "O at 1.91, 2.00 and 2.05 Å; H at 1.62 Å; nearest metal Zn at 2.82 Å", "from_the_defect_Å": 1.62, "in_the_perfect_film": "O at 1.90, 1.94, 2.06 and 2.10 Å; nearest metal Ga at 2.81 Å", "moved_from_there_Å": 1.27, "initial-state_shift_in_r²SCAN_eV": 0.51, "of_which_the_change_from_the_perfect_film_eV": 0.41, "shift_with_the_hole_eV": {"r²SCAN": 0.16, "LAK": 0.14, "HSE06": 0.16}}, {"line": "Ga 2p of atom 19", "is": "the nearest metal to an H on metal", "neighbours": "O at 1.80, 1.85 and 1.87 Å; H at 1.57 Å; nearest metal Zn at 3.00 Å", "from_the_defect_Å": 1.57, "in_the_perfect_film": "O at 1.81, 1.85, 1.86 and 1.87 Å; nearest metal Zn at 3.02 Å", "moved_from_there_Å": 0.12, "initial-state_shift_in_r²SCAN_eV": -0.33, "of_which_the_change_from_the_perfect_film_eV": 0.01, "shift_with_the_hole_eV": {"r²SCAN": -0.59, "LAK": -0.57, "HSE06": -0.64}}], "other_atoms_within_4_Å": {"columns": "the atom (and its neighbours), its distance from the defect in Å, its initial-state shift in r²SCAN, and the change in that from the perfect film, in eV", "rows": ["Ga 28 (3 O and 2 H, was 4 O) 1.70 -0.06 0.42", "O 115 (Ga3) 2.49 -0.22 -0.38", "O 103 (GaZn2) 2.51 -0.45 -0.14", "O 119 (Ga2Zn) 2.58 -0.46 -0.01", "O 148 (GaZn2) 2.69 -0.38 0.18", "O 77 (GaZn3) 2.72 0.35 -0.04", "O 125 (Ga2Zn) 2.72 -0.81 -0.13", "O 94 (Ga2Zn2) 2.72 -0.35 -0.15", "O 82 (Ga2Zn) 2.80 0.06 0.04", "Zn 63 (4 O) 2.86 -0.17 -0.07", "Zn 52 (4 O) 3.01 -0.06 0.14", "O 124 (Ga2Zn) 3.02 -0.79 -0.10", "O 139 (Ga2Zn) 3.12 0.21 -0.06", "Ga 12 (4 O) 3.13 0.03 0.31", "O 126 (GaZn3) 3.26 0.23 0.07", "Zn 59 (4 O) 3.30 0.31 -0.14", "Ga 17 (5 O) 3.38 -0.47 -0.26", "O 80 (Ga2Zn, was Ga2Zn2) 3.43 -0.28 -0.77", "Ga 35 (4 O) 3.48 -0.17 -0.29", "Zn 68 (4 O) 3.54 0.41 0.02", "O 123 (Ga2Zn) 3.70 0.13 -0.16", "O 158 (GaZn3) 3.71 -0.11 -0.04", "Zn 56 (5 O) 3.74 -0.57 -0.04", "Ga 31 (4 O) 3.78 -0.43 -0.03", "Ga 30 (4 O) 3.88 0.18 -0.04"]}, "initial-state_shifts_in_r²SCAN_of_the_cell's_89_O": {"mean_change_from_the_perfect_film_of_the_15_within_4_Å_eV": -0.04, "greatest_eV": {"here": 1.1, "at_the_same_sites_in_the_perfect_film": 1.09}, "number_over_+0.8_eV": {"here": 2, "at_the_same_sites_in_the_perfect_film": 2}}, "mean_seconds_for_one_hole_on_16_vCPUs,_with_the_last_two_starting_from_r²SCAN's_orbitals": {"the start in PBEsol": 195, "r²SCAN": 269, "LAK": 282, "HSE06": 2069}, "run_times": ["r²SCAN ground state, with core levels and field gradients, in VASP, 2 runs (162 to 163 atoms): 551 to 629 s each on 16 vCPUs (AMD EPYC, Intel Xeon).", "single points with a core hole in r²SCAN, then LAK, then HSE06, in VASP, 3 runs (163 atoms): 2,554 to 3,060 s each on 16 vCPUs (AMD EPYC, Intel Xeon).", "LAK ground state, with core levels and field gradients, in VASP (163 atoms): 675 s on 16 vCPUs (AMD EPYC).", "HSE06 ground state, with core levels and field gradients, in VASP (163 atoms): 5,291 s on 16 vCPUs (AMD EPYC)."]}